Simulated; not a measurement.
{"property": "charge levels of a point defect", "host": "Hf₀.₅Zr₀.₅O₂ in hafnia's polar orthorhombic form, with Hf and Zr in alternate (001) planes", "formula": "HfZrO4", "space_group": "Pc", "defect": "a vacancy of Zr", "symbol": "v_Zr", "method": "The defects' values and the gaps are calculated by DFT, and not measured. The main ones are the hybrid HSE06's, with PBE0's and r²SCAN's beside them where those were obtained. The program is the DFT code (and for some runs version 0.2.0), a plane-wave PAW code, at 420 eV, with one mean-value k-point in each supercell. In every functional the cell is held at r²SCAN's lattice, and the host's sites and the distances between them are r²SCAN's. At each charge r²SCAN relaxed many starts in the small cell (sites, bonds made or broken, spins and random moves), and the best of those in the main cell. HSE06 then relaxed the best few at the charges that might be stable, with further starts where a carrier might settle on one atom. PBE0, whose gap is wider, relaxed HSE06's lowest states again. Charged cells have Kumagai and Oba's correction (Phys. Rev. B 89, 195205), by our own code, with the static permittivity. Band edges are the perfect crystal's in the same functional, a hybrid's from a coarse mesh plus r²SCAN's change to a fine one, and they aren't shifted to the measured gap. As a check of the size, r²SCAN's lowest structures were relaxed again in the large cell. There is no spin–orbit coupling, dispersion term or vibrational energy. Each run's spin is collinear and fixed. Open shells with no net spin were tried only on dangling bonds in a covalent crystal, or where some moments had turned over by themselves. Holes on separate anions were mostly tried only with parallel spins, so their net spin is undecided.", "known_error": "Against 60 measured levels of pairs, most of them in Si and none a deep one in an oxide, this method's HSE06 missed by 0.09 eV on average and by at most 0.42, so close levels or spins may be in the wrong order, and 14 of the 60 came out metastable or at or beyond a band's edge. Against 18 measured binding energies HSE06 missed by 0.21 eV on average and by at most 0.74, nearly always binding too strongly. Other functionals' values weren't checked against measurements. Levels in wide-gap oxides and nitrides are probably less sure, since they move with the share of exact exchange. The large cell moved about 95% of r²SCAN's levels and bindings by 0.09 eV or less, though it tends to move a layered host's further. Searching 61 defects again, with three times the random moves, found a lower state in HSE06 for 5 of them, by 0.2 to 0.5 eV, and at 7 of 183 stable charges.", "definitions": "Each charge has the lowest sites, shape and spin that were found for it, so a level may join states on unlike sites. Levels are thermodynamic. Stable charges, structures and unlabelled values are HSE06's. A level at or just beyond an edge is of a localised state, and may lie inside the real gap, above all where HSE06's is too narrow. Another functional's values are for the same charges, from its own valence band, and may lie outside its own gap. They're left out where no such state was obtained in it, or its lowest isn't counted. A state isn't counted if a carrier has over 30% of its weight spread on the far half of the atoms, so shallow, hydrogen-like levels are missing, and such a donor or acceptor shows as charged across the gap. Nor is one in which the host breaks down at an extreme charge, by joining its anions with more holes than the parts bring or by further atoms leaving their sites, though most that have a milder charge's shape do count, as do most pairs with v_O at +2. Such states weren't searched in full. A state's energy is its cell's less the perfect cell's, with its electrons exchanged at the valence band's top and no reservoir for its atoms. Its nearest atoms are in Å from its middle. An atom's moment is the spin in its share of the cell, which can be a neighbour's dangling bond's. A small v is a vacancy.", "notes_with_values_in_HSE06_unless_they_name_another_method": ["At charges of +5 and above the search is much less sure in this polar host. In HSE06, like defects in polar HfO₂ and Hf₀.₅Zr₀.₅O₂ differed there by up to 2 eV.", "Some of these results are doubtful; see the notes after them."], "band_gap_eV": {"HSE06": 5.58, "PBE0": 6.35, "r2SCAN": 4.47}, "stable_charges_in_HSE06": [0, -1, -2, -4], "charge_transition_levels": [{"transition": "(0/-1)", "above_valence_band_eV": {"HSE06": 1.53, "PBE0": 1.92, "r2SCAN": 0.65, "r2SCAN_in_the_large_cell": 0.66}, "below_conduction_band_in_HSE06_eV": 4.05}, {"transition": "(-1/-2)", "above_valence_band_eV": {"HSE06": 1.84, "PBE0": 2.23, "r2SCAN": 1.07, "r2SCAN_in_the_large_cell": 1.05}, "below_conduction_band_in_HSE06_eV": 3.74}, {"transition": "(-2/-4)", "above_valence_band_eV": {"HSE06": 1.93, "PBE0": 2.32, "r2SCAN": 1.08, "r2SCAN_in_the_large_cell": 1.07}, "below_conduction_band_in_HSE06_eV": 3.65}], "levels_of_metastable_charges_between": [{"transition": "(-2/-3)", "above_valence_band_eV": {"HSE06": 2.1, "PBE0": 2.47, "r2SCAN": 1.13, "r2SCAN_in_the_large_cell": 1.15}, "below_conduction_band_in_HSE06_eV": 3.49}, {"transition": "(-3/-4)", "above_valence_band_eV": {"HSE06": 1.77, "PBE0": 2.17, "r2SCAN": 1.04, "r2SCAN_in_the_large_cell": 1.0}, "below_conduction_band_in_HSE06_eV": 3.81}], "states": [{"method": "HSE06", "charge": 0, "stable_for_fermi_levels_eV": [0.0, 1.53], "net_spin_μB": 0, "structure": "One O lies between the sites, with 2 O at 1.42 to 1.43 Å. A 7-fold site of Zr is empty, 1.08 Å from the O. A 3-fold site of O is empty, 1.76 Å from the O. The two empty sites are 2.03 Å apart.", "energy_eV": {"HSE06": 4201.431}, "of_which_Kumagai_Oba_correction_eV": 0, "nearest_atoms": ["O -0.57 -0.07 0.40", "O -0.77 -0.19 1.80", "O -1.86 -0.07 -0.22", "O 1.43 -2.82 -1.08", "O 1.37 1.95 1.50", "Hf 0.14 -1.88 -2.52", "Zr 2.66 -1.81 0.29", "O -1.38 2.42 -1.23", "O -1.47 2.37 1.55", "O 1.57 2.02 -1.23", "O 3.24 -0.13 -0.59", "O -1.18 -2.71 -1.10", "O 1.87 -0.81 1.94", "O 1.87 -0.79 -3.08", "O -0.70 -0.11 -3.00", "Zr -2.85 -1.90 0.24"], "next_state_found": {"method": "HSE06", "higher_by_eV": {"HSE06": 0.29}, "net_spin_μB": 2, "structure": "One O lies between the sites, with 1 O at 1.31 Å and 1 Hf at 2.43 Å. A 7-fold site of Zr is empty, 1.57 Å from the O. A 3-fold site of O is empty, 1.09 Å from the O. The two empty sites are 2.03 Å apart. Of the host's other atoms, these have drawn together: Zr–O from 3.45 to 2.74 Å. Its largest moments, in μB, are 0.70 on O, 0.61 on O, 0.34 on O and 0.27 on O."}}, {"method": "HSE06", "charge": -1, "stable_for_fermi_levels_eV": [1.53, 1.84], "net_spin_μB": 1, "structure": "One O lies between the sites, with 1 O at 1.31 Å and 1 Hf at 2.39 Å. A 7-fold site of Zr is empty, 1.61 Å from the O. A 3-fold site of O is empty, 1.08 Å from the O. The two empty sites are 2.03 Å apart. Its largest moments, in μB, are 0.60 on O and 0.34 on O.", "energy_eV": {"HSE06": 4202.965}, "of_which_Kumagai_Oba_correction_eV": 0.323, "nearest_atoms": ["O -0.42 -0.39 -0.22", "O -1.67 -0.04 -0.25", "O 1.34 -2.68 -0.78", "Hf 0.04 -1.66 -2.19", "O 1.31 2.10 1.79", "Zr 2.56 -1.66 0.60", "O -1.44 2.54 -0.94", "O -1.53 2.51 1.85", "O -1.28 -2.64 -0.82", "O 1.50 2.19 -0.93", "O -0.80 0.04 2.73", "O 3.15 0.04 -0.27", "O -0.82 0.04 -2.86", "O 1.78 -0.61 -2.76", "O 1.84 -0.66 2.29", "Zr -2.94 -1.76 0.56"], "next_state_found": {"method": "HSE06", "higher_by_eV": {"HSE06": 0.63}, "net_spin_μB": 1, "structure": "One O lies between the sites, with 1 O at 1.45 Å, 1 Zr at 2.19 Å and 1 Hf at 2.23 Å. A 7-fold site of Zr is empty, 2.12 Å from the O. A 3-fold site of O is empty, 1.53 Å from the O. The two empty sites are 2.03 Å apart. Of the host's other atoms, these have drawn together: Zr–O from 3.45 to 2.63 Å. Its largest moments, in μB, are 0.70 on O and 0.27 on O."}}, {"method": "HSE06", "charge": -2, "stable_for_fermi_levels_eV": [1.84, 1.93], "net_spin_μB": 0, "structure": "A 7-fold site of Zr is empty. Of the host's other atoms, these have drawn together: O–O from 2.73 to 1.45 Å. Of the host's other atoms, these have drawn apart: Zr–O from 2.16 to 3.25 Å.", "energy_eV": {"HSE06": 4204.804}, "of_which_Kumagai_Oba_correction_eV": 0.846, "nearest_atoms": ["O -0.08 -1.45 -0.88", "O -1.51 -1.23 -0.92", "O 1.53 1.06 1.33", "O -1.22 1.51 -1.40", "O -1.32 1.47 1.38", "O 1.74 1.18 -1.40", "O -0.58 -0.99 2.27"], "next_state_found": {"method": "HSE06", "higher_by_eV": {"HSE06": 0.38}, "net_spin_μB": 0, "structure": "A 7-fold site of Zr is empty. Of the host's other atoms, these have drawn together: O–O from 2.53 to 1.47 Å and Zr–O from 3.23 to 2.47 Å."}}, {"method": "HSE06", "charge": -3, "stable_for_fermi_levels_eV": null, "net_spin_μB": 1, "structure": "A 7-fold site of Zr is empty. Its largest moments, in μB, are 0.81 on O.", "energy_eV": {"HSE06": 4206.9}, "of_which_Kumagai_Oba_correction_eV": 1.453}, {"method": "HSE06", "charge": -4, "stable_for_fermi_levels_eV": [1.93, 5.58], "net_spin_μB": 0, "structure": "A 7-fold site of Zr is empty.", "energy_eV": {"HSE06": 4208.673}, "of_which_Kumagai_Oba_correction_eV": 2.225, "nearest_atoms": ["O 0.95 -1.80 -0.79", "O 1.54 1.06 1.32", "O -1.87 -1.12 -0.87", "O -1.32 1.48 1.37", "O -1.24 1.55 -1.39", "O 1.74 1.19 -1.40", "O -0.58 -0.99 2.26"]}, {"method": "HSE06", "charge": -5, "stable_for_fermi_levels_eV": null, "net_spin_μB": 1, "structure": "A 7-fold site of Zr is empty. Of the host's other atoms, these have drawn together: Hf–O from 3.28 to 2.23 Å. Its largest moments, in μB, are 0.40 on Zr.", "energy_eV": {"HSE06": 4214.527}, "of_which_Kumagai_Oba_correction_eV": 2.952}, {"method": "HSE06", "charge": -6, "stable_for_fermi_levels_eV": null, "net_spin_μB": 0, "structure": "A 7-fold site of Zr is empty. Of the host's other atoms, these have drawn together: O–Hf from 3.28 to 2.40 Å.", "energy_eV": {"HSE06": 4220.03}, "of_which_Kumagai_Oba_correction_eV": 3.716}, {"method": "HSE06", "charge": -7, "stable_for_fermi_levels_eV": null, "net_spin_μB": 1, "structure": "A 7-fold site of Zr is empty. Of the host's other atoms, these have drawn together: Zr–Zr from 3.76 to 3.07 Å and O–Hf from 3.28 to 2.34 Å. Of the host's other atoms, these have drawn apart: Zr–O from 2.15 to 2.81 Å. Its largest moments, in μB, are 0.40 on Zr.", "energy_eV": {"HSE06": 4226.086}, "of_which_Kumagai_Oba_correction_eV": 4.865}, {"method": "HSE06", "charge": -8, "stable_for_fermi_levels_eV": null, "net_spin_μB": 0, "structure": "A 7-fold site of Zr is empty. Of the host's other atoms, these have drawn together: Hf–O from 3.28 to 2.14 Å and O–Hf from 3.28 to 2.25 Å. Of the host's other atoms, these have drawn apart: Zr–O from 2.26 to 3.01 Å.", "energy_eV": {"HSE06": 4232.278}, "of_which_Kumagai_Oba_correction_eV": 5.954}], "search": {"charges_tried": [-8, -7, -6, -5, -4, -3, -2, -1, 0, 1, 2], "r2SCAN_relaxations_in_the_small_cell": 912, "r2SCAN_relaxations_in_the_main_cell": 80, "HSE06_relaxations": 71}, "host_crystal": {"lattice": "relaxed in r²SCAN", "primitive_cell_Å": ["0.0000 5.0513 0.0000", "-0.0078 0.0000 5.0786", "5.2656 0.0000 -0.0080"], "atoms_Å": ["Hf 0.1747 1.1744 0.0010", "Zr 5.1052 3.8692 2.5347", "Zr 2.4724 1.1821 2.5387", "Hf 2.8075 3.8769 -0.0031", "O 0.6838 2.1651 1.8207", "O 4.5383 2.8609 4.3656", "O 1.9054 2.1904 4.3696", "O 3.3166 2.8862 1.8166", "O 1.2180 4.8622 3.8199", "O 4.0558 0.1906 1.2611", "O 1.4230 4.8608 1.2651", "O 3.8508 0.1891 3.8159"], "static_permittivity_in_r2SCAN_xx_yy_zz": [20.5, 25.8, 24.5], "supercells": {"small": {"atoms": 96, "nearest_image_Å": 10.5}, "main": {"atoms": 144, "nearest_image_Å": 12.5, "matrix": [[-2, 1, -1], [1, -2, -1], [-1, -2, 1]], "k_point": [0.188, 0.187, -0.25]}, "large": {"atoms": 312, "nearest_image_Å": 16}}}, "notes_on_the_results": {"notes_with_values_in_HSE06_unless_they_name_another_method": ["v_Zr(0) is metastable: in r²SCAN the same atoms are 0.18 eV lower as another defect, which isn't counted and wasn't itself searched. There: One O lies 0.90 Å from a 7-fold site of Zr, with 2 O at 1.44 Å. A 3-fold site of O is empty, 2.18 Å from the O.", "v_Zr(0) has more of the host's atoms off their sites than at -4, so its further carriers may be held by the rearranged host as much as by the defect.", "v_Zr(-1) has more of the host's atoms off their sites than at -4, so its further carriers may be held by the rearranged host as much as by the defect.", "In r²SCAN, at some Fermi levels, the atoms of v_Zr are lower as another defect of charge +2, which isn't counted. There: One O lies between the sites, with 1 O at 1.47 Å, 2 Hf at 2.12 to 2.18 Å and 1 Zr at 2.47 Å. One O lies 0.84 Å from a 7-fold site of Zr, with 2 O at 1.43 to 1.46 Å. A 3-fold site of O is empty, 1.13 Å from the O and 2.05 Å from the O. A 4-fold site of O is empty, 3.40 Å from the O and 2.81 Å from the O. The two empty sites are 2.85 Å apart. Those two atoms are 3.18 Å apart.", "v_Zr(+1) has a state in which atoms of the host have joined or left their sites to take the further holes, which isn't counted. It would lie under the less positive charges for a Fermi level below 1.25 eV.", "v_Zr(+2) has a state in which atoms of the host have joined or left their sites to take the further holes, which isn't counted. It would lie under the less positive charges for a Fermi level below 1.11 eV.", "In HSE06 the host traps a hole by itself, 0.34 eV from the band's edge, so a further one that a defect holds no more than 0.05 eV deeper isn't counted."]}, "run_times": ["search of many r²SCAN relaxations, four at a time, in the small cell, 11 runs (95 atoms): 1,949 to 7,462 s each on 16 vCPUs (AMD EPYC).", "r²SCAN relaxation, in the main cell, 81 runs: 72 to 730 s each on 8 vCPUs (AMD EPYC, Intel Xeon).", "HSE06 band edges, in the primitive cell (12 atoms): 27 s on 32 vCPUs (AMD EPYC).", "r²SCAN band edges, in the primitive cell, 2 runs (12 atoms): 9 to 48 s each on 32 vCPUs (AMD EPYC).", "HSE06 relaxation, in the main cell, 72 runs: 7 to 50 s each on one H100.", "r²SCAN relaxation, in the large cell: 78 s on 32 vCPUs (AMD EPYC).", "r²SCAN relaxation, in the large cell, 11 runs: 7 to 19 s each on one H100.", "PBE0 relaxation, in the main cell, 12 runs: 6 to 11 s each on one H100.", "PBE0 band edges, in the primitive cell (12 atoms): 24 s on 32 vCPUs (AMD EPYC)."]}